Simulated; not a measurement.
{"formula": "NdFeO3", "space_group": "Pnma", "property": "an insulator's band gap by Slater's half-occupation idea, a semilocal stand-in for GW", "method": {"name": "the DFT-1/2 method, starting from the crystal as relaxed in r²SCAN+U (U = 2.5 eV on Fe)", "program": "VASP 6.6.1; Quantum ESPRESSO 7.5 for the free atoms' tabulated potentials", "run_in": "PBEsol-1/2", "in_general": "Ferreira, Marques and Teles's method (2008) adds to PBEsol the change in an atom's potential on losing half an electron, cut off to give the widest gap. It is self-consistent, without spin–orbit coupling. Against Tran and Blaha's measured gaps (2017), ours average 0.3 eV too wide for 32 semiconductors (at worst 1.0), and too narrow for five wide-gap oxides (0.5), seven wide-gap halides (1.0), and copper(I) oxide and halides (0.9). Quantum ESPRESSO's atomic code gives that change in the potential, and VASP the levels. Our own scripts trim the change, add it to the PAW data, choose the shells and radii, and find the band edges.", "caveats": ["The method is poor for magnets. In our tests the gaps of Fe₂O₃, MnO and NiO lay 0.6, 1.6 and 3.3 eV under the measured ones, Cr₂O₃'s wasn't widened, and CoO's and EuO's stayed closed. Both spins have the same correction here, but Doumont, Tran and Blaha (2019) did little better on the first five with one that depends on the spin. It can also err the other way: ferromagnetic GdN got a least direct gap of 1.9 eV, for a measured optical gap of 0.9 (Trodahl et al., 2007).", "Its base functional and its rule for d shells were kept here partly because the alternatives overshot measured gaps further, and this crystal may have been among those compared.", "Our PAW files hold the 4f electrons of Nd in the core, as those of a trivalent ion, so its 4f moments and levels are left out unless a method treats that shell by name."]}, "notes": ["The method is poor for magnets. In our tests the gaps of Fe₂O₃, MnO and NiO lay 0.6, 1.6 and 3.3 eV under the measured ones, Cr₂O₃'s wasn't widened, and CoO's and EuO's stayed closed. Both spins have the same correction here, but Doumont, Tran and Blaha (2019) did little better on the first five with one that depends on the spin. It can also err the other way: ferromagnetic GdN got a least direct gap of 1.9 eV, for a measured optical gap of 0.9 (Trodahl et al., 2007)."], "caution": "Some of these results are doubtful; see the notes after them.", "values": {"band_gap_in_PBEsol-1/2_in_eV": 1.7, "excess_of_the_least_direct_gap_over_the_band_gap_in_PBEsol-1/2_in_eV": 0}, "structure": {"cell": {"a": 5.62, "b": 7.786, "c": 5.458}, "sites": [["Nd", "4c", 0.0526, 0.25, 0.4872], ["Fe", "4a", 0, 0, 0], ["O", "4c", 0.4758, 0.25, 0.5879], ["O", "8d", 0.2065, 0.5468, 0.7064]], "relaxed_in": "r²SCAN+U (U = 2.5 eV on Fe)", "starting_structure": "a measured one from the Crystallography Open Database"}, "notes_on_the_results": {"notes": ["Band gap in PBEsol-1/2, by VASP, on the structure and in the magnetic order that r²SCAN+U gave: 1.70 eV, direct, at the zone-boundary point k = (0, 0.5, 0.5). Here k is in the reciprocal axes of the conventional cell.", "In plain PBEsol, the valence top's projection on the atoms' orbitals is 48% Fe d and 47% O p. Half an electron was taken from O 2p.", "The radii were scanned on a coarser k-mesh, where plain PBEsol gives a gap of 0.57 eV. With O 2p's potential cut off at 1.31, 1.53 and 1.79 Å, the gap is 1.61, 1.71 and 1.54 eV, against 0.57 without it, so 1.49 Å was taken, at the peak of a curve through those. With Fe 3d's potential cut off at 0.48, 0.56 and 0.66 Å, the gap is 1.68, 1.65 and 1.57 eV, against 1.70 without it, so it was left out.", "With the correction, the projection is 58% Fe d and 38% O p at the valence top, and 92% Fe d at the conduction bottom. Both edges have much Fe d in them. The correction lowers all of a shell's orbitals alike, so the method is unreliable for such a gap.", "Band gap in r²SCAN+U itself, by our DFT code in the ground state: 2.69 eV, direct, at the zone-boundary point k = (0, 0.5, 0.5).", "Moments within atomic spheres in PBEsol-1/2: Fe 3.89 μB (r²SCAN+U has 3.93)."], "on_the_method": {"caveats": ["With the correction, the projection is 58% Fe d and 38% O p at the valence top, and 92% Fe d at the conduction bottom. Both edges have much Fe d in them. The correction lowers all of a shell's orbitals alike, so the method is unreliable for such a gap."]}}, "run_times": {"this_calculation": ["VASP, PBEsol-1/2 ground state and band-edge search, with the coarser runs that choose the correction (20 atoms, 36 k-points, spin-polarised): 43 min on 16 vCPUs (AMD EPYC)."]}}